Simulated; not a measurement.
{"material": "amorphous Ge₄₄Te₅₆", "family": "selector and phase-change alloys", "design": {"base": "Te", "second": "Ge", "second_percent": 44, "third": null, "third_percent": 0, "fourth": null, "fourth_percent": 0}, "nominal_atomic_percent": {"Ge": 44.0, "Te": 56.0}, "method": "One cell of this glass, which learned potentials quenched from the melt and DFT then relaxed. One cell's values scatter about the glass's. The melts were cooled under a load, which was chosen to bring six trial glasses near their measured densities. So fast a quench leaves more disorder than a real glass has, and the composition may really crystallise or unmix. The cells were relaxed in r²SCAN+rVV10 at one k-point, without spin, first by VASP and then more tightly by our DFT code, which moved this cell's atoms by up to 0.97 Å. The density, the neighbours, the spectrum and HSE06's levels are our DFT code's, of the cells as it left them. The moduli, the formation energy and any dielectric constant are VASP's, of the cells as VASP had left them. A cell counts as relaxed if no force is over 0.15 eV/Å. A learned potential proposes how the ions follow a strain or a field, and directions in which it slides are pinned. That can leave one cell's modulus a fifth too high. The moduli are Voigt's averages, an upper bound. Neighbours are counted within 0.4 Å of the sum of their covalent radii but not across four-membered rings, and their means are over the atoms. The mean bond length averages each kind of bond's median. The formation energy is from the elements' crystals and molecules, whose runs had their own cutoff and k-meshes, with no correction. The electrons' responses are plain r²SCAN's. The spectrum is our DFT code's, of independent electrons on a 2×2×2 mesh, with the empty bands raised by HSE06's shift. Tauc's line is fitted where α is 100,000 to 400,000 per cm. The index is at 1550 nm, from that spectrum alone. The index leaves out the defects' absorption, below the Tauc gap or under 0.25 eV in r²SCAN. A nearly gapless cell's index can be a fifth from the others'. In plain r²SCAN this cell's gap is 0.56 eV at Γ, but 0.45 eV on the spectrum's mesh, so a gap at Γ overstates its band gap.", "check_against_measurements": {"summary": "Against measurements on chalcogenide films and glasses, this method's mean error, and its root-mean-square error in a change, were: density 3% low and 4% (32 cases, and 1 with no value); Young's modulus 14% low and 20% (32 cases); index 7% high and 11% (18 cases); dielectric constant κ 4% high and 24% (8 cases, and 2 with no value); Tauc gap 22% low and 29% (27 cases). Over amorphous materials of all sorts, they were 1% high and 2% for 50 bond lengths, and 1% high and 13% for 53 coordination numbers. Between like materials the Tauc gap did no better than predicting no change. There were too few cases to judge dielectric constant κ. No formation energy or thermal conductivity was compared. The check didn't have our DFT code's relaxation, spectra and levels, so the errors with those are untested.", "properties": {"density": {"bar": "met", "least_change_taken_as_resolved": "10%"}, "Young's modulus": {"bar": "missed, with an error in a change of 20%, against a bar of 13% and 44% for predicting no change", "least_change_taken_as_resolved": "22%"}, "refractive index": {"bar": "missed, with an error in a change of 11%, against a bar of 3.5% and 22% for predicting no change", "least_change_taken_as_resolved": "13%"}, "mean bond length": {"bar": "missed, with an error in a change of 2.7% among films, against a bar of 2% and 22% for predicting no change", "least_change_taken_as_resolved": "4%"}, "mean coordination number": {"bar": "missed, with an error in a change of 13% (15% among films), against a bar of 10% and 69% for predicting no change", "least_change_taken_as_resolved": "17%"}}, "failed": {"Tauc gap, between like materials": "an error in a change of 29%, against a bar of 9% and 24% for predicting no change"}}, "atoms_in_the_cell": {"Ge": 44, "Te": 56}, "density_g_per_cm3": 5.328, "youngs_modulus_gpa": null, "mean_coordination": 2.88, "mean_bond_length_angstrom": 2.662, "formation_energy_ev_per_atom": 0.071, "refractive_index": 4.409, "tauc_gap_ev": 0.549, "bulk_modulus_gpa": null, "shear_modulus_gpa": null, "hse06_gap_between_levels_at_gamma_ev": 0.804, "failures": ["It gave no response to a field. As VASP had left it, its gap in r²SCAN is under 0.25 eV, which is too narrow for a finite field."], "structure_from_the_learned_potential": {"cubic_cell_side_angstrom": 14.605, "positions_angstrom": {"Ge": [[13.615, 4.553, 3.309], [13.024, 5.985, 11.125], [12.104, 1.875, 3.51], [5.218, 2.95, 0.334], [5.083, 6.463, 3.871], [4.128, 1.688, 4.928], [1.976, 8.302, 12.393], [0.702, 0.424, 5.293], [5.723, 1.87, 12.783], [7.234, 10.499, 11.638], [2.965, 13.903, 5.381], [8.456, 14.306, 13.936], [11.72, 0.1, 7.065], [7.604, 14.429, 6.332], [11.429, 7.888, 4.245], [5.098, 4.376, 10.167], [7.304, 5.241, 13.015], [10.164, 2.136, 8.02], [11.753, 5.435, 7.02], [4.79, 4.802, 7.21], [6.573, 8.023, 10.918], [4.526, 0.549, 9.019], [11.387, 10.133, 1.424], [2.521, 8.036, 9.956], [6.138, 14.086, 13.158], [5.038, 8.849, 7.473], [9.896, 0.647, 2.913], [4.542, 12.711, 0.072], [12.417, 9.58, 12.243], [9.847, 7.13, 7.525], [2.787, 8.379, 6.422], [8.896, 13.374, 9.563], [13.291, 4.133, 0.001], [8.531, 12.373, 0.829], [0.074, 0.348, 9.309], [0.326, 11.489, 13.859], [13.386, 14.59, 12.754], [11.804, 2.826, 10.289], [2.172, 1.713, 1.506], [10.852, 11.627, 12.099], [5.937, 9.461, 1.31], [14.389, 8.44, 1.594], [0.477, 14.447, 1.383], [7.081, 7.834, 4.576]], "Te": [[2.261, 13.564, 9.359], [2.801, 3.924, 0.213], [8.969, 1.788, 0.718], [2.385, 10.047, 4.521], [8.762, 5.991, 5.298], [2.985, 6.002, 5.378], [3.322, 2.459, 7.391], [11.087, 9.291, 6.454], [0.259, 10.33, 11.503], [2.731, 12.956, 2.972], [8.135, 8.359, 2.211], [9.615, 4.499, 9.243], [5.402, 13.127, 6.8], [0.774, 8.547, 8.065], [5.799, 3.989, 3.939], [13.033, 14.022, 4.389], [7.566, 1.72, 8.09], [12.706, 13.25, 9.163], [1.482, 13.783, 13.495], [8.875, 7.01, 12.009], [1.92, 11.837, 6.704], [1.731, 9.968, 0.787], [7.792, 3.012, 11.691], [13.522, 6.412, 5.275], [4.917, 6.149, 12.231], [4.623, 0.785, 1.773], [7.522, 0.902, 3.985], [10.184, 14.421, 11.994], [9.535, 10.733, 9.845], [11.42, 4.899, 1.83], [13.504, 4.588, 8.923], [4.041, 7.716, 1.824], [14.251, 1.874, 7.241], [13.253, 9.874, 3.444], [6.513, 10.131, 5.747], [11.447, 4.442, 12.573], [4.286, 10.022, 9.648], [6.932, 4.812, 0.971], [5.091, 10.099, 13.51], [11.996, 8.09, 10.109], [12.432, 7.999, 14.458], [12.616, 12.18, 0.175], [9.602, 12.839, 6.642], [2.843, 5.514, 9.124], [3.682, 2.289, 11.263], [10.152, 12.566, 2.813], [10.775, 3.285, 5.65], [9.076, 10.384, 13.809], [0.622, 5.991, 12.452], [0.881, 6.181, 2.069], [6.24, 12.023, 2.147], [6.282, 13.032, 10.785], [12.89, 1.409, 0.429], [1.708, 2.619, 3.989], [6.715, 7.053, 8.414], [14.514, 2.003, 11.327]]}}, "structure_relaxed_by_dft": {"cubic_cell_side_angstrom": 14.771, "positions_angstrom": {"Ge": [[13.98, 4.527, 2.977], [13.224, 5.928, 11.161], [12.318, 1.744, 3.775], [5.22, 3.095, 0.163], [5.106, 6.68, 3.84], [3.945, 1.569, 5.188], [1.862, 8.499, 12.485], [0.798, 14.706, 5.186], [5.719, 2.059, 12.729], [7.219, 10.607, 12.213], [3.49, 13.864, 5.563], [8.591, 14.75, 14.191], [11.585, 14.672, 7.389], [7.724, 14.584, 6.536], [11.656, 7.771, 4.186], [5.108, 4.964, 9.926], [7.325, 5.557, 13.06], [10.084, 2.561, 8.368], [12.173, 5.052, 6.799], [4.887, 4.628, 6.552], [7.45, 8.413, 10.788], [4.261, 0.862, 9.344], [11.495, 10.21, 1.557], [2.405, 8.262, 10.023], [6.293, 14.476, 13.303], [5.002, 8.758, 7.414], [10.083, 0.705, 3.036], [4.66, 13.301, 0.264], [12.446, 9.567, 12.416], [10.186, 6.473, 7.069], [2.698, 8.53, 6.453], [9.275, 13.452, 9.812], [13.445, 4.02, 14.642], [8.629, 12.746, 0.876], [0.019, 0.032, 9.449], [0.253, 11.724, 14.04], [13.027, 14.496, 13.0], [11.909, 2.545, 10.569], [2.255, 1.732, 1.518], [11.121, 11.779, 12.32], [5.958, 9.775, 1.418], [14.614, 8.655, 1.661], [0.55, 14.64, 1.323], [7.26, 7.809, 4.506]], "Te": [[2.353, 13.704, 9.616], [2.772, 3.971, 0.215], [9.046, 1.977, 0.968], [2.426, 10.248, 4.553], [8.929, 5.742, 4.873], [2.993, 6.167, 5.373], [2.998, 2.611, 7.517], [10.979, 8.876, 6.598], [0.088, 10.45, 11.719], [3.012, 13.23, 3.055], [8.162, 8.521, 2.124], [9.37, 5.241, 9.208], [5.629, 13.055, 6.911], [0.687, 8.78, 8.064], [5.571, 4.101, 3.973], [12.876, 14.093, 4.949], [7.568, 1.576, 8.434], [12.874, 13.049, 9.184], [1.561, 13.926, 13.661], [9.127, 7.353, 12.716], [1.973, 12.014, 6.755], [1.683, 10.318, 0.867], [7.811, 3.319, 11.773], [13.802, 6.218, 5.142], [5.324, 6.827, 11.915], [4.798, 0.984, 1.801], [7.783, 1.071, 4.28], [10.336, 0.166, 12.18], [9.874, 10.808, 10.119], [11.661, 4.879, 1.741], [13.568, 4.337, 9.019], [4.005, 8.05, 1.906], [0.114, 1.572, 7.328], [13.368, 9.934, 3.621], [6.707, 10.023, 5.845], [11.565, 4.378, 12.607], [4.516, 9.905, 9.677], [6.853, 5.044, 0.778], [5.072, 10.38, 13.775], [12.192, 8.075, 10.228], [12.598, 8.144, 14.746], [12.794, 12.367, 0.473], [9.617, 12.844, 6.898], [2.678, 5.827, 9.174], [3.505, 2.412, 11.445], [10.307, 12.835, 2.835], [10.814, 3.061, 5.712], [9.233, 10.703, 14.07], [0.518, 6.208, 12.696], [1.022, 6.399, 1.952], [6.382, 12.335, 2.259], [6.702, 13.03, 11.098], [13.004, 1.332, 0.43], [1.658, 2.446, 4.041], [6.376, 6.542, 7.847], [14.358, 1.701, 11.474]]}}, "structure_as_vasp_had_left_it": {"cubic_cell_side_angstrom": 14.77, "positions_angstrom": {"Ge": [[13.891, 4.551, 3.068], [13.12, 6.039, 11.23], [12.371, 1.786, 3.596], [5.273, 2.997, 0.305], [5.149, 6.498, 3.861], [3.98, 1.85, 5.054], [1.914, 8.444, 12.454], [0.823, 0.349, 5.422], [5.78, 1.954, 12.869], [7.49, 10.645, 11.881], [3.341, 14.037, 5.386], [8.614, 14.664, 14.173], [11.772, 14.726, 7.115], [7.771, 14.577, 6.511], [11.62, 7.728, 4.236], [5.095, 4.508, 10.312], [7.212, 5.497, 13.204], [10.22, 2.429, 8.294], [12.192, 5.069, 6.815], [4.764, 4.98, 7.285], [6.524, 8.194, 10.959], [4.439, 0.67, 9.193], [11.481, 10.198, 1.515], [2.443, 8.21, 9.974], [6.318, 14.343, 13.277], [5.078, 8.965, 7.509], [10.135, 0.649, 2.989], [4.662, 13.077, 0.133], [12.485, 9.666, 12.414], [10.174, 6.429, 7.115], [2.819, 8.594, 6.456], [9.448, 13.622, 9.711], [13.4, 4.139, 14.677], [8.668, 12.638, 0.849], [14.716, 0.218, 9.369], [0.308, 11.676, 14.033], [12.979, 14.524, 12.983], [11.873, 2.738, 10.584], [2.222, 1.714, 1.474], [11.115, 11.837, 12.404], [6.011, 9.619, 1.3], [14.558, 8.582, 1.644], [0.502, 14.607, 1.33], [7.22, 7.777, 4.537]], "Te": [[2.242, 13.784, 9.528], [2.851, 3.954, 0.212], [9.066, 1.91, 0.929], [2.446, 10.303, 4.551], [8.91, 5.71, 4.922], [3.052, 6.206, 5.421], [3.224, 2.486, 7.52], [10.902, 8.857, 6.642], [0.157, 10.445, 11.686], [2.873, 13.203, 2.931], [8.202, 8.413, 2.153], [9.443, 5.054, 9.21], [5.556, 13.219, 6.815], [0.737, 8.666, 8.009], [5.754, 3.934, 4.15], [13.218, 14.128, 4.59], [7.669, 1.58, 8.412], [12.86, 13.158, 9.083], [1.558, 13.914, 13.664], [8.817, 7.292, 12.362], [1.96, 12.108, 6.682], [1.703, 10.138, 0.794], [7.768, 3.301, 11.839], [13.835, 6.271, 5.197], [4.83, 6.301, 12.335], [4.703, 0.799, 1.802], [7.868, 1.11, 4.277], [10.324, 0.288, 12.145], [9.926, 10.963, 10.122], [11.592, 4.944, 1.786], [13.58, 4.504, 9.092], [4.074, 7.933, 1.925], [14.479, 1.851, 7.342], [13.357, 9.864, 3.637], [6.605, 10.109, 5.679], [11.476, 4.507, 12.695], [4.292, 10.148, 9.703], [6.95, 4.923, 0.946], [5.242, 10.24, 13.644], [12.084, 8.174, 10.265], [12.562, 8.133, 14.669], [12.849, 12.326, 0.472], [9.675, 12.854, 6.821], [2.822, 5.659, 9.218], [3.659, 2.35, 11.372], [10.312, 12.764, 2.842], [10.87, 3.091, 5.637], [9.259, 10.579, 14.084], [0.522, 6.163, 12.629], [0.959, 6.314, 1.945], [6.397, 12.194, 2.175], [6.788, 13.167, 10.95], [13.021, 1.406, 0.42], [1.608, 2.604, 3.999], [6.643, 7.033, 8.332], [14.282, 1.766, 11.486]]}}, "notes_on_the_results": {"why_null": "Values of youngs_modulus_gpa, bulk_modulus_gpa and shear_modulus_gpa that aren't known to be sound are left out."}, "run_times": ["melt and quench on a learned NEP in LAMMPS, and an anneal on PET-MAD-S 1.6, 6 runs (100 atoms): 686 to 1,038 s each on 4 vCPUs (Intel Xeon).", "r²SCAN+rVV10 relaxation in our DFT code, 6 runs (100 atoms): 76 to 229 s each on 8 vCPUs (AMD EPYC).", "r²SCAN optical spectrum and HSE06 levels in our DFT code, 6 runs (100 atoms): 137 to 371 s each on 16 vCPUs (AMD EPYC, Intel Xeon)."]}